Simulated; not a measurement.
{"formula": "CdH2Cl2", "space_group": "C2/m", "property": "effective masses", "method": {"name": "r²SCAN+rVV10 without spin–orbit coupling or phonons, as the bare bands' conductivity masses, averaged over each edge's carriers at 300 K", "program": "The DFT code and BoltzTraP2 26.3.1", "known_error": "We have no test on bands as narrow as its holes', whose masses depend strongly on the functional, and whose real carriers often hop as small polarons, while in our tests the electrons' masses of 12 semiconductors were 8% off HSE06's."}, "notes": ["The layers lie in the ab plane.", "A carrier's mass is the harmonic mean over directions.", "The distance to the next band is the least at one k-point, among the states within 0.1 eV of the edge.", "Values are capped at 50 mₑ. A heavier mass is only rough, and the interpolation's noise can make it far too light.", "Coordinates of k are in the reciprocal axes of the conventional cell.", "The remaining notes are on the crystal's structure and ground state.", "The gap in r²SCAN+rVV10 is typically 20 to 30% too narrow, by our tests."], "caution": "Some of these results are doubtful; see the notes after them.", "structure": {"cell": {"a": 6.625, "b": 3.827, "c": 8.081, "beta": 90.6}, "sites": [["Cd", "2a", 0, 0, 0], ["H", "4i", 0.0556, 0, 0.5068], ["Cl", "4i", 0.331, 0, 0.8217]], "relaxed_in": "r²SCAN+rVV10", "starting_structure": "a calculated one from the Alexandria database"}, "values": {"electron_mass_mₑ": 0.62, "electron_masses_by_direction_mₑ": {"along a": 0.47, "along b": 0.48, "along c": 1.6}, "electron_mass_within_layers_mₑ": 0.48, "electron_density_of_states_mass_mₑ": 0.67, "effective_density_of_conduction_states_at_300_K_per_cm3": 1.4e+19, "conduction_bottom_at": "zone-boundary point k = (0, 0, 0.5)", "distance_to_the_next_conduction_band_eV": 2.14, "hole_mass_mₑ": 3.8, "hole_masses_by_direction_mₑ": {"along a": 2.6, "along b": 2.6, "along c": "over 50"}, "hole_mass_within_layers_mₑ": 2.6, "hole_density_of_states_mass_mₑ": 13, "effective_density_of_valence_states_at_300_K_per_cm3": 1.2e+21, "valence_top_at": "Γ", "distance_to_the_next_valence_band_eV": 0.0}, "ground_state": {"method": "r²SCAN+rVV10", "program": "dft", "energy_above_hull_meV_per_atom": 11, "magnetic_order": "none"}, "notes_on_the_results": {"notes": ["The valence band comes within 0.02 eV of its top at the zone-boundary point k = (0, 0, 0.5) too.", "Holes, whose edge lies at Γ: 2.56 mₑ along a, 2.59 along b and over 250 along c, with a harmonic mean of 3.84. Within the layers the mass runs from 2.56 mₑ along a to 2.59 along b, with a harmonic mean of 2.57. Their band comes within 0.02 eV of that edge at the zone-boundary point k = (0, 0, 0.5), where the gap counts as direct. Their density-of-states mass, with all bands and valleys, is 13.4 mₑ. Two bands meet at the edge, to within 5 meV.", "A check of the slopes at some points suggests that the interpolation makes the holes about 8% too heavy."]}, "run_times": {"this_property": ["r²SCAN+rVV10 single point with band energies, 3 runs (5 atoms, 108 k-points): from 5 s (bands at 257 k-points) to 9 s (bands at 146 k-points) on 4 vCPUs (AMD EPYC), summing to 21 s.", "r²SCAN+rVV10 single point with band energies, 3 runs (5 atoms, 108 k-points): from 3 s to 7 s (both of those: bands at 320 k-points) on 16 vCPUs (AMD EPYC), summing to 15 s.", "BoltzTraP2, band interpolation and Boltzmann transport (5 atoms, 4 bands, 659 irreducible k-points): 9 s on 4 vCPUs (AMD EPYC).", "Together these used 6.0 vCPU-minutes."]}}